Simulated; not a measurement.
{"formula": "ScRu", "space_group": "Pm-3m", "property": "electron–phonon coupling and superconductivity", "method": {"name": "Harmonic phonons and their coupling to the electrons by linear response in r²SCAN, without spin–orbit coupling, and then the isotropic Eliashberg equations, with an assumed μ* of 0.13, the conventional value (arXiv:cond-mat/9604124), which we take at the phonons' root mean square energy", "program": "dft", "known_error": "In our tests on 39 superconductors it gave 0.3 to 5.5 times the measured transition temperature, and typically 1.3 times, on 20 its λ was typically 1.5 times the value inferred from experiment, and a few metals that hardly superconduct, or don't, got transitions of up to 12 K."}, "notes": ["The mesh of phonons stands for a supercell 14 Å wide. The electrons' smearing of 0.4 eV, with which the phonons were calculated, can hide a weak charge-density wave. For the sums over the Fermi surface, the phonons and their coupling were interpolated onto a much denser mesh.", "A transition temperature of zero means that none was found down to 0.1 K.", "Our own script gets the gap at 0 K, which is Δ and not 2Δ, from the isotropic transition by Mitrović's fit, the coherence length from that gap, and the penetration depth from λ and the plasma energy, as means over directions for a crystal without defects."], "caution": "Some of these results are doubtful; see the notes after them.", "values": {"electron_phonon_coupling_lambda": 0.36, "lambda_by_the_element_that_moves": {"Sc": 0.13, "Ru": 0.23}, "three_lowest_branches_share_of_lambda_percent": 68, "most_strongly_coupled_share_of_the_zone_that_gives_half_of_lambda_percent": 34, "superconducting_temperature_K": 0.15, "superconducting_temperature_at_other_mu_star_K": {"0.10": 0.44, "0.16": 0}, "superconducting_temperature_anisotropic_K": 0.24, "superconducting_temperature_by_mcmillans_formula_K": 0.17, "superconducting_temperature_by_allen_and_dynes_formula_K": 0.17, "superconducting_gap_meV": 0.023, "london_penetration_depth_nm": 30, "coherence_length_nm": 4800, "sommerfeld_coefficient_with_phonon_enhancement_mJ_per_K2_per_mol_of_formula_units": 4.6, "states_of_both_spins_at_fermi_level_per_eV_per_atom": 0.71, "plasma_energy_eV": 7.6, "root_mean_square_fermi_speed_1e6_m_per_s": 0.71, "coupling_weighted_logarithmic_mean_phonon_energy_meV": 18, "coupling_weighted_root_mean_square_phonon_energy_meV": 20, "lambda_times_mean_square_phonon_energy_meV2": 150, "phonon_energy_below_which_half_of_lambda_lies_meV": 17, "highest_phonon_energy_meV": 38}, "structure": {"cell": {"a": 3.193}, "sites": [["Sc", "1a", 0, 0, 0], ["Ru", "1b", 0.5, 0.5, 0.5]], "relaxed_in": "r²SCAN", "starting_structure": "a measured one from the Crystallography Open Database"}, "ground_state": {"method": "r²SCAN", "program": "dft", "energy_above_hull_meV_per_atom": 0, "magnetic_order": "none"}, "notes_on_the_results": {"notes": ["The density of states is averaged over much less than 0.1 eV, and a mean over that range differs from it.", "The anisotropic transition temperature is from equations that let the gap vary over the Fermi surface, and follow the density of states away from the Fermi level. At a quarter of that temperature, the middle 90% of the states at the Fermi level have gaps of 0.019 to 0.048 meV, a spread of 89% of their mean. With a transition under 1 K, that spread is unsure, and isn't among the values.", "With an eighth of the points on the mesh for the Fermi surface, λ comes out within 1%, and the transition within 0.1 K. The full mesh's density of states is within 3% of the converged one. The phonons' own mesh wasn't refined. At q = (0.5, 0, 0) and q = (0.5, 0.5, 0) in the reciprocal axes of the cell that is given, where a distortion would double the primitive cell, the phonons are merely interpolated, so an instability there could be missed."]}, "run_times": {"this_property": ["r²SCAN single point (2 atoms, 256 k-points): 5 s on 4 vCPUs (AMD EPYC).", "r²SCAN relaxation, 2 runs (2 atoms, 3 steps): 7 s (2,916 k-points) and 9 s (6,912 k-points) on 4 vCPUs (AMD EPYC).", "r²SCAN DFPT electron–phonon coupling with its ground state, Boltzmann resistivity and Eliashberg equations (2 atoms, 1,458 k-points, 54-point q-mesh, 35,152-point fine k- and q-mesh): 7.0 min on 16 vCPUs (AMD EPYC).", "Together these used 1.9 vCPU-hours."]}}